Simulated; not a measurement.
{"formula": "Ag2CuGeS4", "space_group": "Pmn2_1", "property": "Bader charges", "method": {"name": "r²SCAN, with Bader's analysis of the density", "program": "our DFT code", "known_error": "In our tests on over 100 crystals, our DFT code's and VASP's mean charges of an element differed by 0.01 e in the median, and by about 0.3 e at most, in perchlorates, where our DFT code's match a calculation with all the electrons."}, "notes": ["A Bader charge is not an oxidation state: in a salt it's usually smaller, and in an alloy it also counts how the atoms share the space.", "Our own script averages the atoms' charges, and gives any maximum of the density on a bond between two like atoms of a non-metal or metalloid to those atoms.", "Electrons between the atoms, as in an electride, count as an atom's unless the density has a maximum there."], "structure": {"cell": {"a": 7.336, "b": 6.99, "c": 6.459}, "sites": [["Ag", "4b", 0.2381, 0.1711, 0], ["Cu", "2a", 0, 0.353, 0.4853], ["Ge", "2a", 0, 0.6665, 0.9913], ["S", "2a", 0, 0.3795, 0.8375], ["S", "2a", 0, 0.6474, 0.3384], ["S", "4b", 0.2489, 0.1766, 0.3909]], "relaxed_in": "r²SCAN", "starting_structure": "a calculated one from the Open Quantum Materials Database"}, "values": {"mean_charges_e": {"Ag": 0.47, "Cu": 0.63, "Ge": 1.38, "S": -0.74}, "mean_basin_volumes_Å3": {"Ag": 21.0, "Cu": 13.4, "Ge": 13.3, "S": 24.2}}, "ground_state": {"method": "r²SCAN", "program": "our DFT code", "energy_above_hull_meV_per_atom": 30, "magnetic_order": "none"}, "run_times": {"this_property": ["Our DFT code, r²SCAN single point with Bader charges (16 atoms, 256 k-points): 29 s on 16 vCPUs (AMD EPYC)."]}}